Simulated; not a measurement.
{"formula": "InF2", "space_group": "C2/c", "property": "surface energy and band edges", "of": {"face": "(1 1 1)", "termination": "F, with F at 0.30 Å and F at 0.85 Å beneath it as cut"}, "method": {"name": "r²SCAN on a slab, with HSE06 for the band edges that are marked so", "program": "dft", "known_error": "In our tests on ten faces, ionisation energies were on average 0.4 eV off in HSE06 and 0.8 in r²SCAN, and up to 1.1 and 1.7 too low (MgO), and seven faces' affinities 0.3 and 0.4 eV off on average, and up to 0.9 and 1.2; the surface energy is untested."}, "notes": ["The cut breaks 7.1 In–F (2.10 to 2.41 Å) bonds per nm², for the two new faces together.", "The slab is bare and stoichiometric. A learned potential (PET-OMat) chose its cut and starting positions, from which r²SCAN relaxed it, with its middle held. A reconstruction may have been missed.", "The remaining notes are on the crystal's structure and ground state.", "The gap of a halide in r²SCAN is typically 25 to 35% too narrow, by our tests."], "values": {"surface_energy_J_per_m2": 0.42, "ionisation_energy_eV": 5.58, "electron_affinity_eV": 4.21, "ionisation_energy_hse06_eV": 5.83, "electron_affinity_hse06_eV": 3.92, "gap_at_face_eV": 1.37, "tensile_surface_stress_averaged_over_directions_N_per_m": 0.0, "outer_atoms_move_out_from_slab_middle_A": {"F": -0.15}}, "structure": {"cell": {"a": 13.382, "b": 5.287, "c": 5.829, "beta": 106.36}, "sites": [["In", "4c", 0.25, 0.25, 0], ["In", "4e", 0, 0.2457, 0.25], ["F", "8f", 0.1045, 0.405, 0.9522], ["F", "8f", 0.2037, 0.0633, 0.6682]], "relaxed_in": "r²SCAN", "starting_structure": "a calculated one from the Alexandria database", "slab": {"atoms": 60, "thickness_A": 17.5, "surface_cell": {"a": 7.19, "b": 7.87, "gamma": 93.0}}}, "ground_state": {"method": "r²SCAN", "program": "dft", "energy_above_hull_meV_per_atom": 0, "magnetic_order": "none"}, "notes_on_the_results": {"notes": ["Another cut of this face gives 0.36 J/m²."]}, "run_times": {"this_property": ["The learned potential PET-OMat, first guess at the structure, which DFT may not use (12 atoms): 11 s on 4 vCPUs (Intel Xeon).", "The learned potential PET-OMat, screening and relaxations of candidate slabs, 3 runs (at most 128 atoms): from 2.5 min (1 face) to 9.4 min (15 faces) on 16 vCPUs (AMD EPYC), summing to 14 min.", "r²SCAN relaxation in a fixed cell, 10 runs (cell with vacuum): from 12 s (24 atoms, 12 k-points, 5 steps) to 72 s (36 atoms, 9 k-points, 17 steps) on 16 vCPUs (AMD EPYC), summing to 6.1 min.", "r²SCAN single point, 10 runs (cell with vacuum): from 11 s (24 atoms, 16 k-points) to 25 s (60 atoms, 9 k-points) on 16 vCPUs (AMD EPYC), summing to 3.0 min.", "r²SCAN single point, 8 runs: from 6 s (12 atoms, 63 k-points) to 23 s (36 atoms, 4 k-points, cell with vacuum) on 4 vCPUs (AMD EPYC), summing to 2.0 min.", "r²SCAN single point with band energies, 5 runs (cell with vacuum): from 39 s (60 atoms, 9 k-points, bands at 20 k-points) to 51 s (36 atoms, 16 k-points, bands at 38 k-points) on 16 vCPUs (AMD EPYC), summing to 3.8 min.", "r²SCAN single point with band energies, 2 runs (12 atoms, bands at 1 k-point): 6 s (48 k-points) and 10 s (75 k-points) on 4 vCPUs (AMD EPYC).", "HSE06 single point with band energies (12 atoms, 75 k-points, bands at 2 k-points): 22 s on 16 vCPUs (AMD EPYC).", "HSE06 single point, 5 runs (cell with vacuum): from 29 s (24 atoms, 9 k-points) to 42 s (36 atoms, 4 k-points) on 16 vCPUs (AMD EPYC), summing to 3.2 min.", "Together these used 8.4 vCPU-hours.", "These runs were for 5 cuts of its faces together."]}}